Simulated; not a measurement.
{"formula": "AgCoO2", "space_group": "P6_3/mmc", "property": "orbital make-up of the electronic states", "method": {"name": "r²SCAN+U (U = 2.3 eV on Co), with Löwdin's projections of the states", "program": "our DFT code", "known_error": "In our tests on eleven compounds of Cr to Ni, VASP's U, which acts on other orbitals than our DFT code's, gave the d states 1 to 9 points more of the valence edge, in one made the lowest empty state another band's, and moved the d states' centre up by up to 0.4 eV and the anion's p down by up to 0.6 in the five where those were compared, while another choice of orbitals often changes a share by 10 to 60% of itself."}, "notes": ["Our DFT code projects the states on free atoms' orbitals, made orthogonal by Löwdin's method, and our own script averages over energy, so counts and shares are approximate.", "A shell's centre is the mean energy of the middle 80% of its filled states, over all its element's atoms, and its marks are the means around their 10% and 90% points. Its count includes its share of the bonds, so a formally empty shell has one too.", "What a shell has below the lowest energy that is counted, as in the 2s bands of N, O and F, is left out, so its count can be short.", "Energies are from the valence-band top, and states are counted down to −12 eV. A shell may have gaps between its marks, so its centre is a mean and needn't be a level. Weight in a distant band can pull a mark far out, and the centre too.", "The U lowers the filled states of the shell that it acts on and raises the empty ones, so these figures depend on its size.", "The shares of the highest filled and the lowest empty state are means over any states that are degenerate with them. Those within 0.3 eV can differ, since a flatter band nearby can outweigh that state.", "The rest of the states lies in shells that aren't named, such as most elements' outer s, or in no orbital, as between the atoms. Most metals' empty p shells aren't projected on, so their neighbours' counts and shares take in part of that weight.", "The remaining notes are on the crystal's structure and ground state.", "r²SCAN+U puts Cu's and Ag's filled d levels too high, so such a compound's gap is typically 0.8 to 1.5 eV too narrow, and can close."], "values": {"filled_shells": {"Ag 4d": {"electrons_per_atom": 9.7, "centre_eV": -3.44, "lower_mark_eV": -5.1, "upper_mark_eV": -1.7}, "Co 3d": {"electrons_per_atom": 7.2, "centre_eV": -2.19, "lower_mark_eV": -5.4, "upper_mark_eV": -0.8}, "O 2p": {"electrons_per_atom": 5.0, "centre_eV": -3.87, "lower_mark_eV": -6.3, "upper_mark_eV": -1.0}}, "shares_within_0.3_eV_of_the_valence_band_top_percent": {"Ag 4d": 40, "O 2p": 30, "Co 3d": 22, "the rest": 8}, "shares_within_0.3_eV_of_the_conduction_band_bottom_percent": {"Co 3d": 53, "O 2p": 9, "Ag 4d": 6, "the rest": 32}, "shares_of_the_highest_filled_state_percent": {"Ag 4d": 36, "Co 3d": 29, "O 2p": 28, "the rest": 7}, "shares_of_the_lowest_empty_state_percent": {"Co 3d": 55, "Ag 4d": 7, "O 2p": 5, "the rest": 33}}, "structure": {"cell": {"a": 2.867, "c": 12.254}, "sites": [["Ag", "2c", "1/3", "2/3", 0.25], ["Co", "2a", 0, 0, 0], ["O", "4f", "1/3", "2/3", 0.0784]], "relaxed_in": "r²SCAN+U (U = 2.3 eV on Co)", "starting_structure": "a calculated one from the Materials Project"}, "ground_state": {"method": "r²SCAN+U", "program": "our DFT code", "energy_above_hull_meV_per_atom": 0, "magnetic_order": "none"}, "run_times": {"this_property": ["Our DFT code, r²SCAN+U single point with density of states (8 atoms, 300 k-points, 2,420-point k-mesh for the density of states): 10 s on 4 vCPUs (AMD EPYC)."]}}